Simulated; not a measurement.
{"formula": "In2AlSb3", "space_group": "I-4m2", "property": "point defect", "of": {"defect": "Mg on In's site"}, "method": {"name": "r²SCAN+rVV10 supercell at one k-point, searched from several starting structures in PBEsol, corrected for its size, and set against HSE06's band edges", "program": "VASP 6.6.1, with our DFT code for the band edges and the permittivity, and pydefect 0.10.1 for the correction", "known_error": "Twenty-four acceptors' levels were 0.26 eV from measured ones on average, and mostly too deep; formation energies were 0.5 eV off for Schottky and Frenkel pairs, nearly all in halides, and a like calculation of neutral oxygen vacancies was 0.8 eV off."}, "notes": ["Charges from +1 to −1 were calculated, in a supercell of 54 atoms whose images lie 13.6 Å apart. There, at one mean-value k-point, away from Γ, VASP relaxed six defect structures with PBEsol, and then, with r²SCAN+rVV10, the best at each charge that the defect held. A relaxation stops, often at its first step in the second functional, once it is predicted to gain under 4 meV more in the first or 8 meV in the second, and that gain is counted. One that runs out of steps may have up to 50 meV left. The size correction (after Kumagai and Oba) uses a static permittivity of 14.4 to 14.7 by axis.", "Only the nearest neighbours are listed, so longer bonds may be left out.", "The remaining notes are on the crystal's structure and ground state.", "Without spin–orbit coupling, a narrow gap in r²SCAN+rVV10 of a compound of Sb, Te, Hg or Tl can be too wide as well as too narrow.", "With spin–orbit coupling a gap in r²SCAN+rVV10 is usually too narrow, so it needn't be nearer the real one than the gap without."], "structure": {"cell": {"a": 4.519, "c": 19.214}, "sites": [["In", "4e", 0, 0, 0.3365], ["Al", "2a", 0, 0, 0], ["Sb", "2c", 0, 0.5, 0.25], ["Sb", "4f", 0, 0.5, 0.5762]], "relaxed_in": "r²SCAN+rVV10", "starting_structure": "a calculated one, made by putting other elements into a structure from the Materials Project or the Crystallography Open Database and relaxing it with the learned potential PET-OMat"}, "values": {"host_band_gap_eV": 0.94, "stable_charges": [0, -1], "transition_levels": [{"charges": "0/-1", "above_valence_band_eV": 0.02, "below_conduction_band_eV": 0.91, "kind": "shallow acceptor"}], "formation_energy_with_fermi_level_at_valence_band_top_eV": {"0": 0.68, "-1": 0.7}, "formation_energy_with_fermi_level_in_mid_gap_eV": 0.23, "growth_for_these_energies": {"favours_the_defect": "most", "chemical_potentials_from_elements_at_0_K_eV": {"Mg": -0.82, "In": -0.4}, "in_equilibrium_with": ["the phases into which the crystal would decompose, in its place", "elemental Sb", "solid InAlSb₂ from Alexandria", "solid Mg₃Sb₂ from the Materials Project"]}}, "ground_state": {"method": "r²SCAN+rVV10", "program": "our DFT code", "energy_above_hull_meV_per_atom": 8, "magnetic_order": "none"}, "notes_on_the_results": {"notes": ["Aligned by the mean electrostatic potential, HSE06's valence-band top lies 0.15 eV below r²SCAN+rVV10's, and its conduction-band bottom 0.10 eV above r²SCAN+rVV10's, whose gap is 0.69 eV with the supercell's settings. These values leave out spin–orbit coupling, which narrows the ground state's gap by 0.21 eV. Unless it is said below, a deep level stays put while those edges move, so its depth changes by that edge's shift.", "The level (0/−1) is shallow: no deeper state of its hole was found by a search that began in PBEsol, and a hydrogen-like model with a calculated band mass of 0.37 free-electron masses binds it by roughly 0.023 eV.", "At a charge of −1, it has 4 Sb at 2.75 Å, where In had 4 Sb at 2.81 Å.", "These energies put the crystal 8 meV per atom above its competing phases of other formulas, which is within the functional's error, so it is taken as level with them, which narrows the chemical potentials' range or fixes them.", "With the Fermi level less than 0.24 eV below the conduction-band bottom its energy is below zero, so it would form until it had pushed the Fermi level back."]}, "run_times": {"this_property": ["Our DFT code, r²SCAN single point, 2 runs (6 atoms): 7 s (75 k-points) and 12 s (243 k-points) on 4 vCPUs (AMD EPYC).", "Our DFT code, r²SCAN single point with band energies, 3 runs (6 atoms, 147 k-points): from 7 s (bands at 4 k-points) to 18 s (bands at 65 k-points) on 4 vCPUs (AMD EPYC), summing to 33 s.", "Our DFT code, HSE06 single point (6 atoms, 72 k-points): 26 s on 16 vCPUs (AMD EPYC).", "Our DFT code, r²SCAN DFPT Γ-point phonons, permittivity and Born charges with their ground state (6 atoms, 243 k-points, further k-points of its own for the field's response): 49 s on 16 vCPUs (AMD EPYC).", "pydefect, finite-size charge corrections, 5 runs: 2 to 3 s each on 4 vCPUs, summing to 14 s.", "Its runs, timed or not, include those on the perfect crystal, and any on an element, but not those behind its hull of competing phases."]}}